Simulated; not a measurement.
{"step": "CHCHCCH* → C2H2* + CHC*", "face": "HfN(100)", "about": "Part of a network of reactions for the thermal atomic layer deposition of HfN on itself. The slab was cut from the crystal at rev-vdW-DF2's lattice (a = 4.529 Å), and is 6.9 Å thick, with its lowest 50% of atoms held and Hf and N outermost. In rev-vdW-DF2 it had the lowest surface energy of 6 endings with the film's own formula, of 6 low-index faces that aren't polar, each in its smallest cell. In rev-vdW-DF2's tests of this slab with Cl, CO and an adatom, a finer k-mesh than the energies' moved an energy of adsorption by up to 0.02 eV (1.1%), a wider cell (where the site was the same) by 0.01 eV (0.6%), and more held layers by 0.07 eV (3.0%), where the percentages are of those energies' mean size. Its low work function can bring the program's warning of density in the vacuum, but 7.5 Å more vacuum moved the energies of NH₃, NH₂ and Br by at most 0.001 eV (0.1% of their binding). Vibrations are taken on a rigid slab, so by the reduced mass the stretch of a bond to one of its N, other than H's, can be a quarter or more too low.", "method": "Plane-wave PAW DFT in our DFT code. rev-vdW-DF2 made the structures and vibrations, from starts that learned potentials proposed, and r²SCAN+rVV10, optB88-vdW and RPBE are single points on those structures. optB88-vdW is close kin to rev-vdW-DF2, so their agreement shows little, and RPBE has no dispersion, so it binds large fragments too weakly. A star marks what is adsorbed. Each fragment is alone in its cell on a clean face, where a film that grows is crowded and rough. Energies are electronic, with no zero-point energy unless they say so. The slab is Hf40N40, with its lowest 40 atoms held, in a cell of 1.03 nm² by 22.5 Å, with a dipole correction. Its k-mesh is 2×2 shifted for structures and 3×3 for energies, which are extrapolated from a Gaussian smearing of 0.2 eV. Each energy had a search for lower electronic states. rev-vdW-DF2's also tested for a magnet, and the other methods have spin only where it found one. Wavenumbers are with the slab held still, so by the reduced mass the stretch of a bond to one of its atoms is too low, by up to about half where that atom is much the lighter. Reactants and products are each at their lowest found, and apart, from runs that aren't among those timed here. Atoms count as bonded within 1.22 times the sum of their covalent radii plus 0.1 Å, and hollows of different stacking aren't told apart.", "search": "The learned potential PET-MAD began 18 scans and 40 guesses with the bonds half made, and refined the lowest, which it also tried at 24 other places. Another learned potential climbed from 32 copies of the lowest tops. DFT tried 4 of the lowest paths, and a lower one may exist. Moves between sites and conformers are taken to be faster than the step. One calculator jumped between all these structures, which is the likely cause of any warning on its trajectory's energy.", "known_errors": ["Against 15 barriers of small molecules on Ru, Rh, Ir and NiAl, derived from measurements (three are those of functionals that match molecular beams, one of them RPBE), the mean absolute error was 0.41 eV (46% of the mean size) in rev-vdW-DF2, 0.50 (55%) in r²SCAN+rVV10, 0.35 (39%) in optB88-vdW and 0.16 (18%) in RPBE. On average rev-vdW-DF2 put the 7 from the gas 0.56 eV (77%) too low, the 5 splittings on the surface 0.29 eV (31%) too low and the 3 recombinations 0.28 eV (22%) too high. In rev-vdW-DF2, 29 differences between them of over 0.2 eV (0.87 on average) were 58% off, and 86% had the right sign. So rev-vdW-DF2 missed our pass mark (0.2 eV and 25%, with differences under 50% off and 85% right in sign). RPBE met it. Trends between faces are barely tested. No measured case had a halogen, a precursor or a large ligand, or was on Mo or a silicide.", "A random 162 steps were searched again on PET-MAD alone, about three times as hard and from another seed. In rev-vdW-DF2 its top was over 0.1 eV lower (about 14% of a typical barrier) in 24, and that much higher in 11. Only 10 of the lower ones were converged saddles that lead to the products, and those were at most 0.5 eV lower.", "As a test of the program alone, VASP made r²SCAN+rVV10 single points on the same structures for 1099 steps of smaller fragments without spin. Its barriers differed from our DFT code's by a mean 0.004 eV (0.6% of their mean size), and by at most 0.03."], "outcome": "The top is a saddle that was converged on DFT's forces, with a negative curvature along its mode. DFT relaxations from its two sides gave the structures before and after it. Those could stop at 0.05 eV/Å, so either may be a shelf and no true minimum.", "top_above_the_reactants_eV": {"rev-vdW-DF2": 1.34, "r²SCAN+rVV10": 1.35, "optB88-vdW": 1.3, "RPBE": 1.43, "range": "0.13 eV, 10% of their mean size (0.05 eV without RPBE)"}, "reaction_energy_eV": {"rev-vdW-DF2": 0.76, "r²SCAN+rVV10": 0.64, "optB88-vdW": 0.61, "RPBE": 0.55, "range": "0.21 eV, 33% of their mean size (0.15 eV without RPBE)", "signs": "agree"}, "rates": {"about": "By transition-state theory, at kT/h over the highest in free energy of the top and the two sides, with no tunnelling, diffusion or count of equivalent paths. Where two fragments meet, a constant is per site, and is to be multiplied by both coverages. The adsorbate's atoms vibrate harmonically on a rigid slab, with imaginary modes and those under 50 cm⁻¹ raised to that, which understates the entropy of what is loosely bound.", "°C": [200, 300, 400], "forward": {"rev-vdW-DF2_zero_point_change_to_the_top_eV": -0.11, "rev-vdW-DF2_prefactor_over_the_top_at_300_°C_per_s": "8.5e+12", "log10_rate_constant_per_s": {"rev-vdW-DF2": [-0.3, 2.1, 3.8], "r²SCAN+rVV10": [-0.4, 2.0, 3.7], "optB88-vdW": [0.2, 2.5, 4.1], "RPBE": [-1.3, 1.3, 3.1], "range": [1.5, 1.2, 1.0], "range_without_RPBE": [0.6, 0.5, 0.4]}}, "backward": {"rev-vdW-DF2_zero_point_change_to_the_top_eV": 0.0, "rev-vdW-DF2_prefactor_over_the_top_at_300_°C_per_s": "1.9e+12", "log10_rate_constant_per_s": {"rev-vdW-DF2": [6.2, 7.3, 8.0], "r²SCAN+rVV10": [4.7, 6.0, 7.0], "optB88-vdW": [5.1, 6.3, 7.2], "RPBE": [2.9, 4.5, 5.7], "range": [3.3, 2.8, 2.3], "range_without_RPBE": [1.5, 1.3, 1.0]}}}, "in_rev-vdW-DF2": {"apart": {"CHCHCCH*": "C to 1 Hf (×2); C to 2 Hf (×2)", "C2H2*": "C to 1 Hf (×2)", "CHC*": "C to 2 Hf; C to 1 Hf"}, "along_the_path": {"before": {"eV_against_the_top_on_the_structures_mesh": -0.89, "parting_C3–C4_Å": 1.47, "bonded": "C to 1 Hf; C to 2 Hf (×2)"}, "top": {"eV_against_the_top_on_the_structures_mesh": 0.0, "parting_C3–C4_Å": 2.13, "bonded": "C to 1 Hf; C to 2 Hf (×3)"}, "after": {"eV_against_the_top_on_the_structures_mesh": -0.43, "parting_C3–C4_Å": 3.71, "bonded": "C to 1 Hf (×2); C to 2 Hf (×2)"}}, "at_the_top": {"bonds_to_the_slab_Å": {"C1–Hf(s)": [2.31], "C3–Hf(s)": [2.19, 2.42], "C4–Hf(s)": [2.38, 2.59], "C6–Hf(s)": [2.38, 2.42]}, "own_bonds_Å": {"C1–H2": 1.09, "C1–C3": 1.3, "C4–H5": 1.1, "C4–C6": 1.4, "C6–H7": 1.11}, "bader_charge_e": -1.99, "bader_charges_e": {"C1": -0.46, "H2": 0.07, "C3": -0.55, "C4": -0.45, "H5": 0.0, "C6": -0.57, "H7": -0.02}, "work_function_eV": {"clean": 2.87, "with_it": 3.45}, "d_band_centre_of_the_bonded_atoms_when_clean_eV": 1.44, "largest_move_of_a_slab_atom_Å": 0.43, "wavenumbers_cm-1": "261i 161 207 258 295 360 367 394 476 518 566 637 756 884 956 1126 1206 1559 2880 2937 3089", "structure_Å": "C1 0.00 0.00 2.38; H2 -0.14 -0.61 3.27; C3 -0.49 1.11 1.91; C4 -2.59 1.43 2.02; H5 -2.74 2.08 2.90; C6 -3.24 0.19 1.91; H7 -3.96 -0.04 2.72; Hf(s) 0.12 -0.39 0.11; Hf(s) -1.00 2.45 0.25; Hf(s) -3.91 1.57 0.04; Hf(s) -2.96 -1.33 0.11"}}, "run_times": ["a search for a fragment's poses with the learned potential PET-MAD (87 atoms): 447 s on 16 vCPUs (Intel Xeon).", "a search for a step's saddles with the learned potential PET-MAD (87 atoms): 1,237 s on 16 vCPUs (AMD EPYC).", "rev-vdW-DF2 search for a saddle and its ends in our DFT code, with the learned potential PET-MAD choosing the steps, 2 runs (87 atoms): 704 to 969 s each on 16 vCPUs (AMD EPYC, Intel Xeon).", "rev-vdW-DF2 relaxation of a slab in our DFT code (80 atoms): 41 s on 16 vCPUs (AMD EPYC).", "rev-vdW-DF2 single point on a slab in our DFT code, with a search for lower electronic states, 3 runs (80 to 87 atoms): 29 to 714 s each on 16 vCPUs (AMD EPYC, Intel Xeon).", "r²SCAN+rVV10 single point on a slab in our DFT code, with a search for lower electronic states, 2 runs (80 to 87 atoms): 378 to 399 s each on 16 vCPUs (Intel Xeon).", "optB88-vdW single point on a slab in our DFT code, with a search for lower electronic states, 2 runs (80 to 87 atoms): 138 to 164 s each on 16 vCPUs (Intel Xeon).", "RPBE single point on a slab in our DFT code, with a search for lower electronic states, 2 runs (80 to 87 atoms): 51 to 73 s each on 16 vCPUs (AMD EPYC).", "searches for saddles and their ends with a learned potential, and not DFT (87 atoms): 22 s on one shared H100.", "rev-vdW-DF2 force constants of an adsorbate by finite differences in our DFT code, 2 runs (87 atoms): 456 to 581 s each on 16 vCPUs (AMD EPYC, Intel Xeon)."]}